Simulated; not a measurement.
{"formula": "(H3O)C2O2Cl2F·5H2O", "space_group": "P-1", "property": "spin–orbit splittings at the band edges", "method": {"name": "r²SCAN with spin–orbit coupling", "program": "dft", "known_error": "In our tests on 11 semiconductors with no atom heavier than tellurium, r²SCAN's split-off energies were typically 5% under the measured ones (in Carrier and Wei, arXiv:cond-mat/0403409), while its gaps are usually too narrow, and its spin splittings have had only one test against measurement (Sakano et al., arXiv:1205.3005)."}, "notes": ["The bands, and so the gap, were made self-consistent with spin–orbit coupling, with no atom moved.", "The crystal has an inversion, which with time reversal keeps every level twofold, so no band's spins are split.", "Coordinates of k are in the reciprocal axes of the conventional cell.", "The remaining notes are on the crystal's structure and ground state.", "In a crystal of molecules, the gap in r²SCAN+rVV10 was typically 35 to 45% narrower than by G₀W₀ in our tests."], "values": {"r²SCAN_gap_without_the_coupling_eV": 5.26, "r²SCAN_gap_with_the_coupling_eV": 5.26, "valence_top_at": "zone-boundary point k = (0, 0.5, 0)", "conduction_bottom_at": "zone-boundary point k = (0, 0, 0.5)", "valence_spin_splitting_meV": 0, "valence_spin_splitting_coefficient_α_eV_Å": 0, "conduction_spin_splitting_meV": 0, "conduction_spin_splitting_coefficient_α_eV_Å": 0}, "structure": {"cell": {"a": 8.389, "b": 8.762, "c": 8.677, "alpha": 90.42, "beta": 61.37, "gamma": 69.73}, "sites": [["C", "2i", 0.1103, 0.1521, 0.209], ["C", "2i", 0.2048, 0.9612, 0.1969], ["H", "2i", 0.021, 0.5746, 0.2355], ["H", "2i", 0.1449, 0.0497, 0.6906], ["H", "2i", 0.1587, 0.6712, 0.1751], ["H", "2i", 0.2794, 0.1499, 0.6178], ["H", "2i", 0.2908, 0.383, 0.5186], ["H", "2i", 0.2985, 0.3791, 0.6987], ["H", "2i", 0.3032, 0.4438, 0.2509], ["H", "2i", 0.3076, 0.4537, 0.9461], ["H", "2i", 0.3621, 0.9773, 0.7231], ["H", "2i", 0.4801, 0.4606, 0.2537], ["H", "2i", 0.4824, 0.0212, 0.1954], ["H", "2i", 0.5072, 0.1976, 0.2227], ["H", "2i", 0.4958, 0.2944, 0.8124], ["O", "2i", 0.1099, 0.8791, 0.1979], ["O", "2i", 0.1616, 0.558, 0.1684], ["O", "2i", 0.2362, 0.3524, 0.6362], ["O", "2i", 0.2847, 0.0352, 0.626], ["O", "2i", 0.3649, 0.9119, 0.1941], ["O", "2i", 0.4012, 0.3917, 0.2876], ["O", "2i", 0.4056, 0.4046, 0.8175], ["O", "2i", 0.4248, 0.928, 0.81], ["Cl", "2i", 0.0391, 0.7953, 0.8884], ["Cl", "2i", 0.0312, 0.7507, 0.5583], ["F", "2i", 0.2537, 0.2102, 0.1259]], "relaxed_in": "r²SCAN+rVV10", "starting_structure": "a calculated one from the Materials Project"}, "ground_state": {"method": "r²SCAN+rVV10", "program": "dft", "energy_above_hull_meV_per_atom": 96, "magnetic_order": "none"}, "notes_on_the_results": {"notes": ["Without the coupling, neither edge is a threefold level that lies clear of the other bands, so no split-off energy is given."]}, "run_times": {"this_property": ["r²SCAN single point, 2 runs (52 atoms): 10 s (90 k-points) and 22 s (3×3×3 k-mesh) on 16 vCPUs.", "r²SCAN single point with band energies, 2 runs (52 atoms, 3×3×3 k-mesh): 12 s (bands at 121 k-points) and 23 s (bands at 66 k-points) on 16 vCPUs.", "r²SCAN+SOC single point with band energies (52 atoms, 3×3×3 k-mesh, with a search for the band edges over many further k-points): 22 s on 16 vCPUs (AMD EPYC).", "Together these used 24 vCPU-minutes."]}}